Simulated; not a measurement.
{"formula": "Pd12Sn3Te", "space_group": "P4/mmm", "property": "electric field gradients and quadrupole couplings", "method": {"name": "r²SCAN", "program": "our DFT code", "known_error": "In our tests on 74 crystals, 83 quadrupole couplings of various elements lay typically 10% from the measured ones, and within 25% four times in five, though small ones can be far off."}, "notes": ["The gradients are for atoms at rest. Vzz is the tensor's principal value of largest size. A coupling is the size of eQVzz/h, for the isotope's tabulated quadrupole moment Q (Stone, IAEA, INDC(NDS)-0833, 2021). A site's number counts its element's sites in the structure's order.", "Spin–orbit coupling is left out, which can move the gradients at and beside Sn and Te. In our tests it moved some heavy elements' by next to nothing, and Bi's in Bi₂Se₃ by over half."], "caution": "Some of these results are doubtful; see the notes after them.", "values": {"sites": {"Pd1": {"Vzz_1e21_V_per_m2": -7.93, "asymmetry": 0.0, "Vzz_axis": "along c", "isotope": "105Pd", "quadrupole_coupling_size_MHz": 127, "highest_NQR_line_MHz": 38.0}, "Pd2": {"Vzz_1e21_V_per_m2": -5.8, "asymmetry": 0.0, "Vzz_axis": "along c", "isotope": "105Pd", "quadrupole_coupling_size_MHz": 92.6, "highest_NQR_line_MHz": 27.8}, "Pd3": {"Vzz_1e21_V_per_m2": -7.57, "asymmetry": 0.0, "Vzz_axis": "along c", "isotope": "105Pd", "quadrupole_coupling_size_MHz": 121, "highest_NQR_line_MHz": 36.2}, "Pd4": {"Vzz_1e21_V_per_m2": -8.36, "asymmetry": 0.08, "Vzz_axis": "at right angles to c", "isotope": "105Pd", "quadrupole_coupling_size_MHz": 133, "highest_NQR_line_MHz": 40.0}, "Pd5": {"Vzz_1e21_V_per_m2": -7.58, "asymmetry": 0.19, "Vzz_axis": "at right angles to c", "isotope": "105Pd", "quadrupole_coupling_size_MHz": 121, "highest_NQR_line_MHz": 36.0}, "Sn1": {"Vzz_1e21_V_per_m2": null}, "Sn2": {"Vzz_1e21_V_per_m2": -1.19, "asymmetry": 0.0}, "Te": {"Vzz_1e21_V_per_m2": 14.1, "asymmetry": 0.0}}}, "structure": {"cell": {"a": 4.02, "c": 16.051}, "sites": [["Pd", "1a", 0, 0, 0], ["Pd", "1b", 0, 0, 0.5], ["Pd", "2g", 0, 0, 0.2486], ["Pd", "4i", 0, 0.5, 0.1243], ["Pd", "4i", 0, 0.5, 0.3708], ["Sn", "1c", 0.5, 0.5, 0], ["Sn", "2h", 0.5, 0.5, 0.2473], ["Te", "1d", 0.5, 0.5, 0.5]], "relaxed_in": "r²SCAN", "starting_structure": "a calculated one from the Alexandria database"}, "ground_state": {"method": "r²SCAN", "program": "our DFT code", "energy_above_hull_meV_per_atom": 30, "magnetic_order": "none"}, "notes_on_the_results": {"notes": ["In 10²¹ V/m², Vzz comes out as −0.19 (asymmetry 0.00) at Sn1. That isn't given as a value, since it changes much with the k-points.", "At Pd2, a coarser mesh of k-points changes the gradient by 6%.", "By Löwdin's projections, Pd1's d orbitals hold 9.38 electrons, and dxy + dx²−y² − (dxz + dyz)/2 − dz² is −0.05, with z along the axis of Vzz; Pd4's d orbitals hold 9.38 electrons, and dxy + dx²−y² − (dxz + dyz)/2 − dz² is −0.06, with z along the axis of Vzz; Pd5's d orbitals hold 9.41 electrons, and dxy + dx²−y² − (dxz + dyz)/2 − dz² is −0.06, with z along the axis of Vzz. These counts move charge from anions to cations, so they compare only between sites with like neighbours, and to about 0.03 electron. A positive imbalance makes Vzz more positive, but uneven p orbitals, which aren't counted, often outweigh it.", "The gradient at Pd1, Pd2, Pd3, Pd4 and Pd5 is what is left of large parts that cancel. In our repeats of gradients over 0.3 × 10²¹ V/m² that passed our other checks, our DFT code's and VASP's sizes differed by over a quarter at 3 of 36 sites of Pd and 12 of 55 of Pt.", "At Sn2 and Te, a coarser mesh of k-points may change the gradient by up to a quarter, or by 0.04 × 10²¹ V/m² where it is small."]}, "run_times": {"this_property": ["Our DFT code, r²SCAN single point with electric field gradients (16 atoms, 726 k-points): 36 s on 16 vCPUs (Intel Xeon).", "Our DFT code, r²SCAN single point with electric field gradients (16 atoms, 324 k-points): 61 s on 4 vCPUs (Intel Xeon).", "Our DFT code, r²SCAN single point (16 atoms, 864 k-points): 44 s on 16 vCPUs (Intel Xeon).", "Together these used 25 vCPU-minutes."]}}